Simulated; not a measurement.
{"formula": "TaRuSi", "space_group": "P-62m", "property": "plasma frequency and Fermi velocity", "method": {"name": "r²SCAN", "program": "The DFT code and BoltzTraP2 26.3.1", "known_error": "In our tests on 28 metals, its plasma frequencies missed the measured ones by 13% in the median and were mostly too high, most of all in the magnets Fe and FeSn, at 1.7 and 2.6 times the measured."}, "notes": ["BoltzTraP2 interpolated the bands from 144 irreducible k-points. The sums over the Fermi surface are at 300 K, without spin–orbit coupling. The plasma frequency is Drude's, unscreened. All electrons are taken to have one mean free path λ, which isn't calculated. Correlations that make electrons heavier are left out."], "caution": "The crystal's structure or ground state is in some doubt; see the notes after the results.", "structure": {"cell": {"a": 6.332, "c": 3.777}, "sites": [["Ta", "3f", 0.4231, 0, 0], ["Ru", "3g", 0.7516, 0, 0.5], ["Si", "1a", 0, 0, 0], ["Si", "2d", "1/3", "2/3", 0.5]], "relaxed_in": "r²SCAN", "starting_structure": "a calculated one from the Alexandria database"}, "values": {"plasma_frequency_eV": 2.66, "rms_fermi_velocity_1e5_m_per_s": 2.27, "resistivity_times_mean_free_path_1e-16_ohm_m2": 17.4, "lowest_plasma_frequency_eV": 2.14, "highest_plasma_frequency_eV": 3.48, "resistivity_times_mean_free_path_along_best_axis_1e-16_ohm_m2": 10.6, "resistivity_times_mean_free_path_along_worst_axis_1e-16_ohm_m2": 25.6}, "ground_state": {"method": "r²SCAN", "program": "dft", "energy_above_hull_meV_per_atom": 31, "magnetic_order": "none"}, "notes_on_the_results": {"notes": ["The plasma frequency is 2.14 eV in the ab plane and 3.48 along c, with a root mean square of 2.66. On their own k-mesh, these sums have 0.77 states per eV and atom at the Fermi level.", "The resistivity times λ is 25.6 × 10⁻¹⁶ Ω m² in the ab plane and 10.6 along c, with a harmonic mean of 17.4.", "The remaining notes are on the crystal's structure and ground state.", "The crystal lies 31 meV per atom above another structure of this formula, one built by analogy with a form of TaFeSi, in space group Pnma."]}, "run_times": {"this_property": ["r²SCAN single point with band energies, 2 runs (9 atoms, 539 k-points): 13 s (bands at 70 k-points) and 52 s (bands at 144 k-points) on 4 vCPUs.", "r²SCAN single point with band energies (9 atoms, 539 k-points, bands at 320 k-points): 20 s on 16 vCPUs (Intel Xeon).", "BoltzTraP2, band interpolation and Boltzmann transport, 2 runs (9 atoms, 6 bands): 4 s (70 irreducible k-points) and 4 s (144 irreducible k-points) on 4 vCPUs (AMD EPYC).", "Together these used 10 vCPU-minutes."]}}